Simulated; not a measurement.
{"formula": "C8H18Cu3N12O6S2", "space_group": "P-1", "property": "Bader charges", "method": {"name": "r²SCAN+rVV10, with Bader's analysis of the density", "program": "our DFT code", "known_error": "In our tests on over 100 crystals, our DFT code's and VASP's mean charges of an element differed by 0.01 e in the median, and by about 0.3 e at most, in perchlorates, where our DFT code's match a calculation with all the electrons."}, "notes": ["Sites are numbered by element in the order of the structure's list, and are given only where an element's atoms differ by 0.05 e or more.", "A Bader charge is not an oxidation state: in a salt it's usually smaller, and in an alloy it also counts how the atoms share the space.", "Our own script averages the atoms' charges, and gives any maximum of the density on a bond between two like atoms of a non-metal or metalloid to those atoms.", "The remaining notes are on the crystal's structure and ground state.", "r²SCAN makes azides too stable beside N₂. So an azide can seem stable though the real one would release energy by giving off N₂.", "Without a U, the gap in r²SCAN+rVV10 of a compound with moments on an open d shell can be several times too narrow.", "r²SCAN+rVV10 can choose the wrong magnetic order, or give one to a crystal that really has none."], "caution": "The crystal's structure or ground state is in some doubt; see the notes after the results.", "structure": {"cell": {"a": 8.306, "b": 8.436, "c": 9.187, "alpha": 91.64, "beta": 110.82, "gamma": 115.69}, "sites": [["Cu", "1a", 0, 0, 0], ["Cu", "2i", 0.3158, 0.3146, 0.9367], ["C", "2i", 0.031, 0.63, 0.7549], ["C", "2i", 0.0677, 0.9137, 0.3132], ["C", "2i", 0.2089, 0.959, 0.4841], ["C", "2i", 0.2834, 0.6496, 0.2322], ["O", "2i", 0.1012, 0.2195, 0.7275], ["O", "2i", 0.1118, 0.3312, 0.0418], ["O", "2i", 0.1286, 0.0127, 0.2241], ["N", "2i", 0.2527, 0.0723, 0.9806], ["N", "2i", 0.3362, 0.589, 0.6087], ["N", "2i", 0.3864, 0.5709, 0.7373], ["N", "2i", 0.3786, 0.0493, 0.0796], ["N", "2i", 0.4347, 0.5495, 0.8726], ["N", "2i", 0.4966, 0.0241, 0.1696], ["H", "2i", 0.0123, 0.4359, 0.3665], ["H", "2i", 0.1106, 0.5764, 0.8425], ["H", "2i", 0.117, 0.7756, 0.7733], ["H", "2i", 0.1852, 0.8382, 0.5318], ["H", "2i", 0.1729, 0.6756, 0.1451], ["H", "2i", 0.1867, 0.0476, 0.5553], ["H", "2i", 0.3243, 0.7129, 0.3538], ["H", "2i", 0.3586, 1.0309, 0.4942], ["H", "2i", 0.4132, 0.6954, 0.207], ["S", "2i", 0.1862, 0.4121, 0.2189]], "relaxed_in": "r²SCAN+rVV10", "starting_structure": "a measured one from the Crystallography Open Database"}, "values": {"mean_charges_e": {"Cu": 1.18, "C": 0.31, "O": -1.26, "N": -0.2, "H": 0.08, "S": 1.26}, "charges_of_unlike_sites_e": {"C1": -0.2, "C2": 1.69, "C3": -0.03, "C4": -0.21, "O1": -1.22, "O2": -1.34, "O3": -1.23, "N1": -0.41, "N2": 0.0, "N3": -0.19, "N4": -0.19, "N5": -0.43, "N6": 0.02, "H1": 0.09, "H2": 0.09, "H3": 0.1, "H4": 0.06, "H5": 0.11, "H6": 0.07, "H7": 0.09, "H8": 0.05, "H9": 0.07}, "mean_basin_volumes_Å3": {"Cu": 10.6, "C": 9.4, "O": 15.5, "N": 13.7, "H": 6.5, "S": 16.6}}, "ground_state": {"method": "r²SCAN+rVV10", "program": "our DFT code", "energy_above_hull_meV_per_atom": 371, "magnetic_order": "ferromagnetic", "kind_of_order_is_decided_in_this_method": false}, "notes_on_the_results": {"notes": ["The basins leave out 3% of the cell, where the density is under 0.001 electrons per bohr³.", "The remaining notes are on the crystal's structure and ground state.", "Its volume ends 7% smaller than in the measured structure from which it began. The calculation leaves out thermal and zero-point expansion.", "The magnetic order is undecided, since the lowest states are too close to rank with confidence."]}, "run_times": {"this_property": ["Our DFT code, r²SCAN+rVV10 single point with Bader charges (49 atoms, 80 k-points, spin-polarised): 2.0 min on 16 vCPUs (AMD EPYC)."]}}